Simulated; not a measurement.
{"formula": "C13H8N3O7Re", "space_group": "P-1", "property": "orbital make-up of the electronic states", "method": {"name": "r²SCAN+rVV10, with Löwdin's projections of the states", "program": "our DFT code", "known_error": "In our tests on 61 crystals, our DFT code and VASP agreed within 0.05 eV on a centre and 1 point on a share nine times in ten, but another choice of orbitals often changes a share by 10 to 60% of itself, and typically moves a centre by 0.1 eV, or by 0.3 for an early metal's d and 0.7 for a metal's p."}, "notes": ["Our DFT code projects the states on free atoms' orbitals, made orthogonal by Löwdin's method, and our own script averages over energy, so counts and shares are approximate.", "A shell's centre is the mean energy of the middle 80% of its filled states, over all its element's atoms, and its marks are the means around their 10% and 90% points. Its count includes its share of the bonds, so a formally empty shell has one too.", "Energies are from the valence-band top, and states are counted down to −12 eV. A shell may have gaps between its marks, so its centre is a mean and needn't be a level. Weight in a distant band can pull a mark far out, and the centre too.", "The shares of the highest filled and the lowest empty state are means over any states that are degenerate with them. Those within 0.3 eV can differ, since a flatter band nearby can outweigh that state.", "The rest of the states lies in shells that aren't named, such as most elements' outer s, or in no orbital, as between the atoms. Most metals' empty p shells aren't projected on, so their neighbours' counts and shares take in part of that weight.", "These states are calculated without spin–orbit coupling, which would split Re 5d."], "caution": "Some of these results are doubtful; see the notes after them.", "structure": {"cell": {"a": 7.347, "b": 8.299, "c": 12.281, "alpha": 94.41, "beta": 94.02, "gamma": 104.58}, "sites": [["Re", "2i", 0.1239, 0.343, 0.3108], ["C", "2i", 0.0011, 0.7357, 0.0443], ["C", "2i", 0.0306, 0.3284, 0.6698], ["C", "2i", 0.0418, 0.8, 0.6058], ["C", "2i", 0.0689, 0.3137, 0.0639], ["C", "2i", 0.1504, 0.8771, 0.0681], ["C", "2i", 0.1475, 0.9055, 0.8749], ["C", "2i", 0.1928, 0.2778, 0.6852], ["C", "2i", 0.2226, 0.9645, 0.9819], ["C", "2i", 0.2334, 0.4614, 0.095], ["C", "2i", 0.2458, 0.5411, 0.7513], ["C", "2i", 0.2497, 0.4784, 0.4409], ["C", "2i", 0.2901, 0.1989, 0.3261], ["C", "2i", 0.374, 0.1235, 0.0062], ["O", "2i", 0.1465, 0.8929, 0.559], ["O", "2i", 0.2821, 0.4981, 0.1979], ["O", "2i", 0.312, 0.5388, 0.0215], ["O", "2i", 0.3278, 0.568, 0.5157], ["O", "2i", 0.3845, 0.1084, 0.3382], ["O", "2i", 0.4307, 0.1953, 0.9184], ["O", "2i", 0.434, 0.179, 0.1003], ["N", "2i", 0.0038, 0.7689, 0.8519], ["N", "2i", 0.0655, 0.4938, 0.7114], ["N", "2i", 0.3256, 0.4136, 0.7371], ["H", "2i", 0.0639, 0.3368, 0.8926], ["H", "2i", 0.1057, 0.7408, 0.3688], ["H", "2i", 0.2253, 0.1615, 0.661], ["H", "2i", 0.2109, 0.9215, 0.1514], ["H", "2i", 0.2036, 0.9698, 0.8064], ["H", "2i", 0.3221, 0.6625, 0.7902], ["H", "2i", 0.4641, 0.4217, 0.7606], ["H", "2i", 0.4676, 0.6945, 0.0574]], "relaxed_in": "r²SCAN+rVV10", "starting_structure": "a measured one from the Crystallography Open Database"}, "values": {"filled_shells": {"Re 5d": {"electrons_per_atom": 5.7, "centre_eV": -2.09, "lower_mark_eV": -7.4, "upper_mark_eV": 0.0}, "C 2p": {"electrons_per_atom": 2.4, "centre_eV": -5.63, "lower_mark_eV": -9.5, "upper_mark_eV": -1.6}, "O 2p": {"electrons_per_atom": 4.6, "centre_eV": -4.79, "lower_mark_eV": -8.2, "upper_mark_eV": -1.5}, "N 2p": {"electrons_per_atom": 3.5, "centre_eV": -5.61, "lower_mark_eV": -10.4, "upper_mark_eV": -2.4}, "H 1s": {"electrons_per_atom": 0.6, "centre_eV": -7.13, "lower_mark_eV": -10.6, "upper_mark_eV": -4.4}}, "shares_within_0.3_eV_of_the_valence_band_top_percent": {"Re 5d": 56, "O 2p": 24, "C 2p": 17, "N 2p": 2, "the rest": 1}, "shares_within_0.3_eV_of_the_conduction_band_bottom_percent": {"C 2p": 66, "O 2p": 20, "N 2p": 10, "Re 5d": 1, "the rest": 3}, "shares_of_the_highest_filled_state_percent": {"Re 5d": 52, "O 2p": 25, "C 2p": 18, "N 2p": 4, "the rest": 1}, "shares_of_the_lowest_empty_state_percent": {"C 2p": 65, "O 2p": 19, "N 2p": 11, "the rest": 4}}, "ground_state": {"method": "r²SCAN+rVV10", "program": "our DFT code", "energy_above_hull_meV_per_atom": 190, "magnetic_order": "none"}, "notes_on_the_results": {"notes": ["What a shell has below the lowest energy that is counted, as in the 2s bands of N, O and F, is left out, so its count can be short. That limit may run through a band here, so the marks and centres of N 2p and H 1s may depend on it.", "The remaining notes are on the crystal's structure and ground state.", "Its volume ends 7% smaller than in the measured structure from which it began. The calculation leaves out thermal and zero-point expansion.", "In our tests on crystals of molecules, so narrow a gap in r²SCAN+rVV10 was typically 25 to 40% narrower than HSE06's."]}, "run_times": {"this_property": ["Our DFT code, r²SCAN+rVV10 single point with density of states (64 atoms, 48 k-points, 280-point k-mesh for the density of states): 7.1 min on 16 vCPUs (Intel Xeon)."]}}